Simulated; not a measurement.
{"formula": "SrLa4Se5", "space_group": "C2/m", "property": "orbital make-up of the electronic states", "method": {"name": "r²SCAN+rVV10, with Löwdin's projections of the states", "program": "our DFT code", "known_error": "In our tests on 61 crystals, our DFT code and VASP agreed within 0.05 eV on a centre and 1 point on a share nine times in ten, but another choice of orbitals often changes a share by 10 to 60% of itself, and typically moves a centre by 0.1 eV, or by 0.3 for an early metal's d and 0.7 for a metal's p."}, "notes": ["Our DFT code projects the states on free atoms' orbitals, made orthogonal by Löwdin's method, and our own script averages over energy, so counts and shares are approximate.", "A shell's centre is the mean energy of the middle 80% of its filled states, over all its element's atoms, and its marks are the means around their 10% and 90% points. Its count includes its share of the bonds, so a formally empty shell has one too.", "Energies are from the Fermi level, and states are counted down to −12 eV, or −17 for La 5d and Se 4p. A shell may have gaps between its marks, so its centre is a mean and needn't be a level. Weight in a distant band can pull a mark far out, and the centre too.", "Densities of states are of both spins, and are converged to about 5%, except beside narrow peaks and in dips. Those at the Fermi level are averaged over about 0.1 eV, so beside a steep edge they take in its tail.", "The rest of the states lies in shells that aren't named, such as most elements' outer s, or in no orbital, as between the atoms. Most metals' empty p shells aren't projected on, so their neighbours' counts and shares take in part of that weight.", "The empty d shell of Sr is projected on for the shares, and not for the counts.", "The d shells of Sr and La are wide enough to take in part of the neighbours' states, so their weight in the filled states and at the Fermi level can be too high.", "The f shell of La is empty in the free atom, so its count is mixed in from other states, and its weight in the filled states and at the Fermi level depends much on the projection.", "These states are calculated without spin–orbit coupling, which would split Se 4p."], "caution": "The crystal's structure or ground state is in some doubt; see the notes after the results.", "structure": {"cell": {"a": 14.327, "b": 4.311, "c": 10.581, "beta": 119.48}, "sites": [["Sr", "2a", 0, 0, 0], ["La", "4i", 0.1973, 0, 0.7923], ["La", "4i", 0.4013, 0, 0.5968], ["Se", "2c", 0, 0, 0.5], ["Se", "4i", 0.1979, 0, 0.3], ["Se", "4i", 0.3971, 0, 0.098]], "relaxed_in": "r²SCAN+rVV10", "starting_structure": "a guess, made by putting other elements into a known structure and scaling its cell"}, "values": {"filled_shells": {"La 5d": {"electrons_per_atom": 2.1, "centre_eV": null, "lower_mark_eV": null, "upper_mark_eV": -0.3}, "La 4f": {"electrons_per_atom": 0.2, "centre_eV": -2.42, "lower_mark_eV": -4.7, "upper_mark_eV": -0.1}, "Se 4p": {"electrons_per_atom": 4.6, "centre_eV": -4.37, "lower_mark_eV": -5.3, "upper_mark_eV": -3.7}}, "states_at_the_fermi_level_per_eV_per_atom": 0.5, "mean_states_per_eV_per_atom_in_ranges_from_the_fermi_level": {"−1.5 to 0 eV": 0.26, "−0.3 to 0 eV": 0.42, "0 to 0.3 eV": 0.57, "0 to 1.5 eV": 1.47}, "shares_at_the_fermi_level_percent": {"La 5d": 67, "La 4f": 16, "Sr 4d": 6, "Se 4p": 6, "the rest": 5}, "states_at_the_fermi_level_per_eV_per_atom_of_its_element": {"Sr 4d": 0.3, "La 5d": 0.84, "La 4f": 0.2, "Se 4p": 0.056}}, "ground_state": {"method": "r²SCAN+rVV10", "program": "our DFT code", "energy_above_hull_meV_per_atom": 22, "magnetic_order": "none"}, "notes_on_the_results": {"notes": ["Part of La 5d lies far down, among the s bands, which pull its lower mark down to −9.4 eV, and can pull its centre too, which comes out at −3.30 eV, so neither is given as a value.", "Within 1.5 eV of the Fermi level the density of states, per eV and atom and averaged over about 0.1 eV, is highest (6.80) at the upper end of that range. Within 1.5 eV of the Fermi level it is lowest (0.054) at the lower end of that range.", "The remaining notes are on the crystal's structure and ground state.", "Another structure of this formula, one from Alexandria in space group I4/mmm, lies 7 meV per atom below the crystal."]}, "run_times": {"this_property": ["Our DFT code, r²SCAN+rVV10 single point with density of states, 2 runs (10 atoms, 9×9×9 k-mesh, 17×17×17 k-mesh for the density of states): 5.3 to 12 min each on 16 vCPUs.", "Of these, the runs added for the analysis of the shells (methods run: r²SCAN+rVV10) used 84 vCPU-minutes.", "Of these, the runs added for the analysis of the Fermi level (methods run: r²SCAN+rVV10) used 3.2 vCPU-hours.", "A calculation may also rest on runs that weren't added for it."]}}